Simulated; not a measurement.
{"formula": "Cs2SiCl6", "space_group": "Fm-3m", "property": "effective masses", "method": {"name": "r²SCAN+rVV10 without spin–orbit coupling or phonons, as the bare bands' conductivity masses, averaged over each edge's carriers at 300 K", "program": "The DFT code and BoltzTraP2 26.3.1", "known_error": "In our tests against HSE06 with spin–orbit coupling, r²SCAN's mean masses were 8% off for the electrons of 12 semiconductors and 13% off for the holes of nine, which were mostly too light."}, "notes": ["The distance to the next band is the least at one k-point, among the states within 0.1 eV of the edge.", "Spin–orbit coupling splits a degenerate valence top, and in our tests on nine cubic crystals made the holes' density-of-states mass 1.8 times lighter.", "The remaining notes are on the crystal's structure and ground state.", "The gap of a halide in r²SCAN+rVV10 is typically 25 to 35% too narrow, by our tests."], "values": {"electron_mass_mₑ": 0.64, "electron_density_of_states_mass_mₑ": 0.62, "effective_density_of_conduction_states_at_300_K_per_cm3": 1.2e+19, "conduction_bottom_at": "Γ", "distance_to_the_next_conduction_band_eV": 3.06, "hole_mass_mₑ": 2.9, "hole_density_of_states_mass_mₑ": 9.7, "effective_density_of_valence_states_at_300_K_per_cm3": 7.6e+20, "valence_top_at": "Γ", "distance_to_the_next_valence_band_eV": 0.0}, "structure": {"cell": {"a": 10.085}, "sites": [["Cs", "8c", 0.25, 0.25, 0.25], ["Si", "4a", 0, 0, 0], ["Cl", "24e", 0.2213, 0, 0]], "relaxed_in": "r²SCAN+rVV10", "starting_structure": "a calculated one, made by putting other elements into a structure from the Materials Project or the Crystallography Open Database and relaxing it with the learned potential PET-OMat"}, "ground_state": {"method": "r²SCAN+rVV10", "program": "dft", "energy_above_hull_meV_per_atom": 0, "magnetic_order": "none"}, "notes_on_the_results": {"notes": ["Three bands meet at the valence top, to within 5 meV."]}, "run_times": {"this_property": ["r²SCAN+rVV10 single point with band energies (9 atoms, 4×4×4 k-mesh, bands at 16 k-points): 9 s on 4 vCPUs (Intel Xeon).", "r²SCAN+rVV10 single point with band energies, 4 runs (9 atoms, 4×4×4 k-mesh): from 6 s (bands at 84 k-points) to 11 s (bands at 320 k-points) on 16 vCPUs, summing to 32 s.", "BoltzTraP2, band interpolation and Boltzmann transport (9 atoms, 7 bands, 162 irreducible k-points): 5 s on 4 vCPUs (Intel Xeon).", "Together these used 9.5 vCPU-minutes."]}}